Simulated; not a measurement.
{"formula": "NaBaPaO4", "space_group": "Imma", "property": "Bader charges", "method": {"name": "r²SCAN, with Bader's analysis of the density", "program": "our DFT code", "known_error": "In our tests on over 100 crystals, our DFT code's and VASP's mean charges of an element differed by 0.01 e in the median, and by about 0.3 e at most, in perchlorates, where our DFT code's match a calculation with all the electrons."}, "notes": ["A Bader charge is not an oxidation state: in a salt it's usually smaller, and in an alloy it also counts how the atoms share the space.", "Our own script averages the atoms' charges, and gives any maximum of the density on a bond between two like atoms of a non-metal or metalloid to those atoms.", "The values leave out spin–orbit coupling.", "The remaining notes are on the crystal's structure and ground state.", "Few compounds of Pa have been made, so a missing competing phase is likelier than usual.", "Where empty 5f levels set the gap, that in r²SCAN can be far narrower than a hybrid functional's, and we haven't tested it against measurement.", "With spin–orbit coupling a gap in r²SCAN is usually too narrow, so it needn't be nearer the real one than the gap without."], "values": {"mean_charges_e": {"Na": 0.88, "Ba": 1.56, "Pa": 2.87, "O": -1.33}, "mean_basin_volumes_Å3": {"Na": 8.9, "Ba": 29.4, "Pa": 16.7, "O": 18.4}}, "structure": {"cell": {"a": 7.211, "b": 7.239, "c": 9.854}, "sites": [["Na", "4c", 0.25, 0.25, 0.25], ["Ba", "4e", 0, 0.25, 0.639], ["Pa", "4a", 0, 0, 0], ["O", "8h", 0, 0.0254, 0.2075], ["O", "8i", 0.1921, 0.25, 0.9927]], "relaxed_in": "r²SCAN", "starting_structure": "a calculated one from the Alexandria database"}, "ground_state": {"method": "r²SCAN", "program": "our DFT code", "energy_above_hull_meV_per_atom": 70, "magnetic_order": "none"}, "run_times": {"this_property": ["Our DFT code, r²SCAN single point with Bader charges (14 atoms, 144 k-points): 16 s on 4 vCPUs (AMD EPYC)."]}}